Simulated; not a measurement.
{"formula": "V2Br5Cl", "space_group": "P1", "property": "magnetic ground state among collinear orders", "method": {"name": "r²SCAN+U+rVV10 (U = 1 eV on V)", "program": "dft", "known_error": "On oxides and halides with a U in our tests, it told rightly whether a magnet has a net moment or is an antiferromagnet in 158 of 184, missed measured ordered moments by 0.3 μB on average, and gave an order to 10 of 11 that really have none. Its competing phases and elements may have used any of our builds. Put on one zero, their energies agreed within 0.13 meV per atom in nine of ten, but about one magnetic run in fifty ended in another state."}, "notes": ["The moments are spins alone, and a site's is that within a sphere whose radius is about 0.4 of its atom's shortest bond.", "A label such as V1 counts that element's sites, in the structure's order.", "In our tests on five chlorides and bromides, the gap in r²SCAN with a U was up to 1.5 eV too narrow.", "With a U, an order of the d orbitals can distort a crystal far more than it really does."], "caution": "Some of these results are doubtful; see the notes after them.", "structure": {"cell": {"a": 6.198, "b": 6.395, "c": 6.448, "alpha": 119.57, "beta": 90.33, "gamma": 90.51}, "sites": [["V", "1a", 0, 0, 0], ["V", "1a", 0.486, 0.0002, 0.0002], ["Br", "1a", 0.2376, 0.318, 0.3132], ["Br", "1a", 0.243, 0.0053, 0.687], ["Br", "1a", 0.7373, 0.3097, 0.9991], ["Br", "1a", 0.7419, 0.9948, 0.306], ["Br", "1a", 0.7495, 0.6891, 0.6941], ["Cl", "1a", 0.2483, 0.7095, 0.9997]], "relaxed_in": "r²SCAN+U+rVV10 (U = 1 eV on V)", "starting_structure": "a calculated one from the Open Quantum Materials Database"}, "values": {"magnetic_order": "antiferromagnetic", "kind_of_order_is_decided_in_this_method": true, "net_moment_μB_per_formula_unit": 0.0, "site_moments_μB": {"V1": [1.77, -1.77], "V2": [1.75, -1.75], "Br3": [0.03, -0.03], "Br5": [0.03, -0.03], "Br4": [0.04, -0.04]}, "list_of_orders": [{"order": "spins opposed in none of the V1–V2 pairs at 3.05 Å, none at 3.10 Å, all of the V1–V1 pairs at 6.41 Å, half at 6.47 Å, all of the V1–V2 pairs at 7.08 Å and 3/4 at 7.12 Å", "energy_meV_per_magnetic_atom": -0.2}, {"order": "spins opposed in none of the V1–V2 pairs at 3.05 Å, none at 3.10 Å, none of the V1–V1 pairs at 6.41 Å, all at 6.47 Å, none of the V1–V2 pairs at 7.08 Å and 1/4 at 7.12 Å", "energy_meV_per_magnetic_atom": -0.2}, {"order": "parallel spins", "energy_meV_per_magnetic_atom": 0}, {"order": "the ground state's order (spins opposed in all of the V1–V2 pairs at 3.05 Å, none at 3.10 Å, none of the V1–V1 pairs at 6.41 Å, none at 6.47 Å, all of the V1–V2 pairs at 7.08 Å and half at 7.12 Å)", "energy_meV_per_magnetic_atom": 4.0}]}, "ground_state": {"method": "r²SCAN+U+rVV10", "program": "dft", "energy_above_hull_meV_per_atom": 40}, "notes_on_the_results": {"notes": ["By their coarse meshes of k-points, the list's energies can be several meV off.", "The crystal's relaxation began in space group Amm2 with 8 atoms in the primitive cell, and didn't keep that symmetry.", "Spins are opposed in all of the V1–V2 pairs at 3.01 Å and in none at 3.19 Å. The spins form (100) layers 3.0 to 3.2 Å apart, two up and two down.", "This is the lowest state found from 17 collinear starts. The list's distances and energies, per V, are from rougher runs with fewer k-points, on the structure relaxed from parallel spins. With the two compared states relaxed and with the full k-points, this state lies 13.3 meV per V below parallel spins. The order that is lowest in the list ends 13.1 meV per V above this one. The list leaves out further states, from +0.6 up.", "This order ends lower than in the list, after a relaxation that shifts atoms by up to 0.07 Å.", "The electrons with a U may settle in several states, and this is the lowest that a search found in this cell. The orbitals with a U have less symmetry than the starting structure, and the atoms were free to follow. A run that starts from free atoms' orbitals, with high parallel spins, ends instead in another insulating state. That lies 28 meV per atom above the lowest state that a search of the orbitals finds, with both on a starting guess that a learned potential had relaxed and DFT hadn't."]}}